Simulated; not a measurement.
{"formula": "C2H9NO6P2", "space_group": "P-1", "property": "Seebeck coefficient against doping and temperature", "of": {"carriers": "electrons"}, "method": {"name": "Boltzmann equation at a constant relaxation time, on HSE06's bands with spin–orbit coupling, as our own script fitted them to its levels and r²SCAN's", "program": "The DFT code and BoltzTraP2 26.3.1", "known_error": "In our only tests with gaps over 1 eV in r²SCAN, on three oxides and TiCoSb, whose gaps reach 2.2 eV, it fell short of all 14 measured coefficients, typically by a third. Our checks add no k-points between the lines that a note describes, so a value can occasionally be off by several times what they show, above all where many bands cross near an edge, as in a supercell."}, "notes": ["Each mass is that of one parabolic band with as many electrons and the same conductivity or Seebeck coefficient.", "The values without an axis are for grains of all orientations side by side. In so low a symmetry the axes are the conductivity's principal ones, which are found anew at each doping and temperature.", "While one sign of carrier conducts, the coefficient depends on how the relaxation time changes with energy, and not on its length. The second set of values has scattering in proportion to the density of states, which in doped crystals missed measurements by more, nearly always falling short, and sometimes had the wrong sign.", "The highest power factor is sought among the dopings of 10¹⁷ to 10²¹ per cm³ that give the coefficient the carriers' own sign, and leave the Fermi level within 0.5 eV of the gap.", "Doping only moves the Fermi level in the static crystal's bands, which is crude at 10²¹ per cm³. Phonon drag and polarons are left out, and whether the crystal can be so doped or so heated isn't calculated.", "The remaining notes are on the crystal's structure and ground state.", "The gap in r²SCAN+rVV10 is typically 20 to 30% too narrow, by our tests."], "structure": {"cell": {"a": 5.51, "b": 5.865, "c": 11.196, "alpha": 83.16, "beta": 82.23, "gamma": 76.93}, "sites": [["C", "2i", 0.1104, 0.8265, 0.6396], ["C", "2i", 0.2004, 0.6448, 0.7425], ["H", "1a", 0, 0, 0], ["H", "1e", 0.5, 0.5, 0], ["H", "2i", 0.0352, 0.3953, 0.8621], ["H", "2i", 0.0524, 0.0443, 0.3267], ["H", "2i", 0.0585, 0.7421, 0.5678], ["H", "2i", 0.0633, 0.5517, 0.2752], ["H", "2i", 0.1695, 0.3561, 0.1774], ["H", "2i", 0.2585, 0.9181, 0.6023], ["H", "2i", 0.338, 0.3536, 0.5138], ["H", "2i", 0.4543, 0.9288, 0.1956], ["P", "2i", 0.2852, 0.7785, 0.8684], ["P", "2i", 0.4631, 0.4199, 0.6812], ["O", "2i", 0.075, 0.9924, 0.8942], ["O", "2i", 0.2933, 0.5894, 0.9749], ["O", "2i", 0.3391, 0.2846, 0.6029], ["O", "2i", 0.3368, 0.4668, 0.3889], ["O", "2i", 0.4427, 0.7457, 0.2108], ["O", "2i", 0.4624, 0.1579, 0.1742], ["N", "2i", 0.0091, 0.4772, 0.2073]], "relaxed_in": "r²SCAN+rVV10", "starting_structure": "a measured one from the Crystallography Open Database"}, "values": {"net_doping_per_cm3": [1e+18, 1e+19, 1e+20, 1e+21], "seebeck_coefficient_microvolt_per_K": {"300 K": [-459, -265, -100, -21], "600 K": [-548, -351, -166, -43], "900 K": [-599, -401, -210, -65]}, "seebeck_coefficient_with_scattering_by_density_of_states_microvolt_per_K": {"300 K": [-414, -222, -69, -6], "600 K": [-501, -304, -124, -13], "900 K": [-550, -352, -164, -22]}, "seebeck_coefficient_by_axis_microvolt_per_K": {"best conducting": {"300 K": [-460, -265, -100, -24], "600 K": [-549, -352, -167, -49], "900 K": [-601, -403, -212, -74]}, "second": {"300 K": [-459, -265, -100, -21], "600 K": [-550, -353, -168, -41], "900 K": [-602, -404, -214, -59]}, "third": {"300 K": [-458, -264, -99, -13], "600 K": [-545, -348, -162, -33], "900 K": [-592, -394, -201, -56]}}, "conductivity_over_relaxation_time_1e18_per_ohm_m_s": {"300 K": [0.036, 0.36, 3.5, 25], "600 K": [0.035, 0.35, 3.4, 25], "900 K": [0.033, 0.33, 3.2, 25]}, "conductivity_over_relaxation_time_by_axis_1e18_per_ohm_m_s": {"best conducting": {"300 K": [0.044, 0.44, 4.3, 34], "600 K": [0.043, 0.43, 4.2, 34], "900 K": [0.041, 0.41, 4.0, 33]}, "second": {"300 K": [0.035, 0.35, 3.4, 28], "600 K": [0.034, 0.34, 3.3, 27], "900 K": [0.032, 0.32, 3.2, 26]}, "third": {"300 K": [0.03, 0.3, 2.9, 14], "600 K": [0.029, 0.28, 2.7, 15], "900 K": [0.026, 0.26, 2.5, 15]}}, "fermi_level_above_the_conduction_band_bottom_eV": {"300 K": [-0.07, -0.01, 0.09, 0.43], "600 K": [-0.2, -0.08, 0.07, 0.42], "900 K": [-0.35, -0.17, 0.03, 0.41]}, "conductivity_mass_in_electron_masses": {"300 K": [0.77, 0.77, 0.8, 1.1], "600 K": [0.8, 0.8, 0.82, 1.1], "900 K": [0.85, 0.85, 0.87, 1.1]}, "seebeck_mass_in_electron_masses": {"300 K": [0.77, 0.77, 0.77, 0.69], "600 K": [0.77, 0.77, 0.76, 0.72], "900 K": [0.75, 0.75, 0.75, 0.74]}, "highest_power_factor_over_relaxation_time_1e10_W_per_m_K2_s": {"300 K": 3.7, "600 K": 9.5, "900 K": 16}, "doping_at_that_power_factor_per_cm3": {"300 K": 6e+19, "600 K": 1e+20, "900 K": 2e+20}, "seebeck_coefficient_at_that_power_factor_microvolt_per_K": {"300 K": -130, "600 K": -144, "900 K": -154}, "gap_of_these_bands_eV": 7.53}, "ground_state": {"method": "r²SCAN+rVV10", "program": "dft", "energy_above_hull_meV_per_atom": 76, "magnetic_order": "none"}, "notes_on_the_results": {"notes": ["The bands are r²SCAN's, corrected by a fit to HSE06's own levels at 49 k-points. Near the edges the fit misses a point that is left out of it by about 7 meV, on average.", "The bands have a gap of 7.53 eV, against a gap of 6.45 eV in r²SCAN with spin–orbit coupling.", "Within 0.3 eV of their bottom, the conduction bands have minima at Γ (one valley).", "The sums count the calculated bands' states within 1.2 eV of the band edges, with BoltzTraP2's limit on the Fermi function's argument (fd._FD_XMAX) set to 60. For the second set, our script finds the mean squared velocity at each energy in bins of 0.005 meV, on up to eight randomly shifted k-meshes.", "BoltzTraP2 interpolated the bands from 1,250 k-points that symmetry leaves distinct, and misses further points near the edges by about 1 meV. The crystal's lattice planes lie up to 11.0 Å apart, so each k-point near a band edge was put on a line of 16 across the zone, at right angles to those planes. As a check, the sums were repeated with lines of half as many, and with a Fourier series that is smoother from one line to the next, each time with other random shifts. That changes the given tables of Seebeck coefficients and conductivities by 3% or less, with a coefficient's size taken as at least 86 μV/K and at most 500."]}, "run_times": {"this_property": ["r²SCAN single point, 2 runs (40 atoms): 8 s (32 k-points) and 16 s (140 k-points) on 16 vCPUs (AMD EPYC).", "r²SCAN single point with band energies, 2 runs (40 atoms, 32 k-points): 12 s (bands at 29 k-points) and 22 s (bands at 134 k-points) on 16 vCPUs (AMD EPYC).", "r²SCAN+SOC single point with band energies, 5 runs (40 atoms, 32 k-points): from 20 s (bands at 7 k-points) to 52 s (bands at 72 k-points) on 16 vCPUs (AMD EPYC), summing to 3.5 min.", "Gaussian-process model of a hybrid's correction to the bands, 4 runs: 2 s each on 4 vCPUs (Intel Xeon), summing to 8 s.", "HSE06+SOC single point with band energies, 3 runs (40 atoms, 12 k-points, light settings): from 1.7 min (bands at 12 k-points) to 2.1 min (bands at 18 k-points) on 16 vCPUs (AMD EPYC), summing to 5.5 min.", "r²SCAN+SOC single point with band energies, 10 runs (40 atoms, 32 k-points): from 1.7 min (bands at 105 k-points) to 9.4 min (bands at 106 k-points) on 16 vCPUs (Intel Xeon), summing to 33 min.", "BoltzTraP2, band interpolation and Boltzmann transport, 3 runs (40 atoms, 13 bands): from 16 s (626 irreducible k-points) to 55 s (1,250 irreducible k-points) on 4 vCPUs (AMD EPYC), summing to 1.7 min.", "BoltzTraP2, band interpolation and search for valleys (40 atoms, 13 bands, 204 irreducible k-points): 2 s on 4 vCPUs (AMD EPYC).", "Together these used 12 vCPU-hours."]}}